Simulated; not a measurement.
{"formula": "Ca3Ge2N2", "space_group": "P2_1/m", "property": "band gap", "method": {"name": "HSE06, without phonons or spin–orbit coupling", "program": "dft", "known_error": "In our tests HSE06 closed several narrow gaps, of up to 0.3 eV, and an optical one of 0.75 eV. A zero can also be false where the real crystal has a lower symmetry."}, "notes": ["The calculation keeps the crystal's symmetry, so it could miss a gap that needs orbitals or charges to order, or atoms to pair."], "structure": {"cell": {"a": 8.511, "b": 3.676, "c": 9.132, "beta": 111.51}, "sites": [["Ca", "2e", 0.0119, 0.25, 0.1663], ["Ca", "2e", 0.6269, 0.25, 0.8502], ["Ca", "2e", 0.8243, 0.25, 0.4468], ["Ge", "2e", 0.27, 0.25, 0.85], ["Ge", "2e", 0.4083, 0.25, 0.4422], ["N", "2e", 0.0688, 0.25, 0.6725], ["N", "2e", 0.1867, 0.25, 0.0149]], "relaxed_in": "r²SCAN", "starting_structure": "a guess, made by putting other elements into another crystal's structure, and relaxing or resizing it with learned potentials"}, "values": {"band_gap_eV": 0.0}, "ground_state": {"method": "r²SCAN", "program": "dft", "energy_above_hull_meV_per_atom": 22, "band_gap_eV": 0.0, "magnetic_order": "none"}, "run_times": {"this_property": ["HSE06 single point with band energies (14 atoms, 70 k-points, bands at 10 k-points): 36 s on 16 vCPUs (AMD EPYC)."]}}